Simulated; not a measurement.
{"formula": "NdCu3Fe4O12", "space_group": "Im-3", "property": "magnetic ordering temperature, exchange couplings and magnons", "method": {"name": "r²SCAN linear response, with a classical Monte Carlo", "program": "Our DFT code and UppASD 6.0.2"}, "notes": ["The spins are turned slightly, with all the electrons free to relax, and the energy is mapped on E = −Σ J e·e over pairs of unit vectors, so a positive J favours parallel spins.", "The magnons are from linear spin-wave theory without anisotropy.", "The response leaves out the U with which the crystal was relaxed.", "The Curie–Weiss temperature is much rougher than an ordering temperature, and can have the wrong sign where couplings compete.", "A coupling's neighbours are the number of such pairs that an atom of its first site has, on average.", "With the same couplings, quantum spins S would have mean-field and Curie–Weiss temperatures (S + 1)/S times as large as these classical ones.", "The remaining notes are on the crystal's structure and ground state.", "The measured crystal that matches it was made under high pressure, and may be only metastable at normal pressure.", "Nd is calculated as trivalent, with its 4f electrons held in the core, so their moment and levels are left out. Its PAW file is pslibrary's, regenerated with an added f projector that was set by agreement with VASP.", "In our tests on oxides, the gap in r²SCAN with a U missed measured ones by 0.5 eV on average, and was about as often too wide as too narrow.", "r²SCAN+U can choose the wrong magnetic order, or give one to a crystal that really has none."], "values": {"neel_temperature_without_4f_moments_K": 550, "mean_field_temperature_without_4f_moments_K": 760, "curie_weiss_temperature_without_4f_moments_K": -776, "model_keeps_the_order": true, "magnon_bandwidth_meV": 90, "fastest_magnon_speed_km_per_s": 28, "mean_spins_with_what_they_induce_μB": {"Fe": 4.7}, "chief_couplings": [{"pair": "Fe–Fe", "distance_Å": 3.7, "neighbours": 6, "spins": "opposed", "J_meV": -32.5}, {"pair": "Fe–Fe", "distance_Å": 5.24, "neighbours": 6, "spins": "parallel", "J_meV": -1.8}, {"pair": "Fe–Fe", "distance_Å": 5.24, "neighbours": 6, "spins": "parallel", "J_meV": 1.0}, {"pair": "Fe–Fe", "distance_Å": 7.4, "neighbours": 6, "spins": "parallel", "J_meV": 1.2}]}, "structure": {"cell": {"a": 7.404}, "sites": [["Nd", "2a", 0, 0, 0], ["Cu", "6b", 0, 0.5, 0.5], ["Fe", "8c", 0.25, 0.25, 0.25], ["O", "24g", 0, 0.1668, 0.3105]], "relaxed_in": "r²SCAN+U (U = 3 eV on Cu and 2.5 eV on Fe)", "starting_structure": "a measured one from the Crystallography Open Database"}, "ground_state": {"method": "r²SCAN+U", "program": "our DFT code", "energy_above_hull_meV_per_atom": 21, "magnetic_order_without_4f_moments": "antiferromagnetic"}, "notes_on_the_results": {"notes": ["In this calculation it is an insulator. The 4f spins of Nd are left out, since those electrons are held in the core. So these results are for the other spins alone. In the real crystal the 4f spins couple to those, which can change the order, its temperature and its magnons, most where the other spins' own couplings are weak.", "All of one atom's couplings add up to: Fe +197 meV. In such a sum each counts as positive where it favours this order. The model fades them out between 7 and 14 Å, and each sum is of the faded ones, though the chief couplings are given whole. In the model, parallel spins lie 199 meV per spin above this order, with the structure held.", "In the model this order is stable against every small turn, so no spiral, canting or other order lies lower.", "The response is on a k-mesh of 125 points, with a smearing of 0.05 eV.", "For Cr, Mn, Fe and Ni, r²SCAN's couplings are usually too strong (judging by Alaei et al., arXiv:2504.15764). Classical spins order too low, which partly hides that in the temperature."]}, "run_times": {"this_property": ["Our DFT code, r²SCAN single point (40 atoms, 54 k-points, spin-polarised, light settings): 22 s on 16 vCPUs (AMD EPYC).", "Our DFT code, r²SCAN single point with exchange couplings (40 atoms, 5×5×5 k-mesh, spin-polarised): 14 min on 16 vCPUs (Intel Xeon).", "UppASD, classical Heisenberg Monte Carlo temperature scan with the model's ground state and spin waves (8 spins and 1,000 couplings per cell, supercells of some thousands of spins): 2.0 min on 2 vCPUs (AMD EPYC).", "Together these used 3.9 vCPU-hours."]}}